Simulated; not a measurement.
{"formula": "La4Ru2Zn", "space_group": "R-3m", "property": "electric field gradients and quadrupole couplings", "method": {"name": "r²SCAN", "program": "dft", "known_error": "In our tests on 74 crystals, 83 quadrupole couplings of various elements lay typically 10% from the measured ones, and within 25% four times in five, though small ones can be far off."}, "notes": ["The gradients are for atoms at rest. Vzz is the tensor's principal value of largest size. A coupling is the size of eQVzz/h, for the isotope's tabulated quadrupole moment Q (Stone, IAEA, INDC(NDS)-0833, 2021). A site's number counts its element's sites in the structure's order."], "caution": "Some of these results are doubtful; see the notes after them.", "structure": {"cell": {"a": 4.786, "c": 29.26}, "sites": [["La", "6c", 0, 0, 0.2061], ["La", "6c", 0, 0, 0.3853], ["Ru", "6c", 0, 0, 0.0883], ["Zn", "3a", 0, 0, 0]], "relaxed_in": "r²SCAN", "starting_structure": "a calculated one from the Alexandria database"}, "values": {"sites": {"La1": {"Vzz_1e21_V_per_m2": 1.48, "asymmetry": 0.0, "Vzz_axis": "along c", "isotope": "139La", "quadrupole_coupling_size_MHz": 7.38, "highest_NQR_line_MHz": 1.58}, "La2": {"Vzz_1e21_V_per_m2": 11.1, "asymmetry": 0.0, "Vzz_axis": "along c", "isotope": "139La", "quadrupole_coupling_size_MHz": 55.5, "highest_NQR_line_MHz": 11.9}, "Ru": {"Vzz_1e21_V_per_m2": -12.2, "asymmetry": 0.0, "isotope": "101Ru", "quadrupole_coupling_size_MHz": 136, "highest_NQR_line_MHz": 40.7}, "Zn": {"Vzz_1e21_V_per_m2": -10.2, "asymmetry": 0.0, "isotope": "67Zn", "quadrupole_coupling_size_MHz": 30.0, "highest_NQR_line_MHz": 9.01}}}, "ground_state": {"method": "r²SCAN", "program": "dft", "energy_above_hull_meV_per_atom": 91, "magnetic_order": "none"}, "notes_on_the_results": {"notes": ["At Ru and Zn, a coarser mesh of k-points may change the gradient by up to a quarter, or by 0.04 × 10²¹ V/m² where it is small."]}, "run_times": {"this_property": ["r²SCAN single point with electric field gradients, 2 runs (7 atoms): 13 s (1,323 k-points) and 22 s (2,646 k-points) on 16 vCPUs (Intel Xeon)."]}}